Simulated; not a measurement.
{"material": "amorphous Y₀.₈Zr₀.₂O₁.₆ on GaN", "family": "amorphous insulators on GaN and silicon carbide", "design": {"channel": "GaN", "host": "Y", "guest": "Zr", "share": 0.2, "nitrogen": 0}, "what": "one periodic stack of amorphous Y₀.₈Zr₀.₂O₁.₆ and GaN(0001), with two interfaces", "formula": "Ga120Y32Zr8H18N120O73", "method": "Quenched from the melt with the learned potential PET-MAD, and partly relaxed in r²SCAN with the channel's inner planes held. The barriers use this stack's line-up, HSE06 edges for the channel, and dielectric-dependent PBE0 edges for the vibrating glass. The channel is two mirrored halves, whose backs are capped with hydrogen and face each other across a gap.", "check_against_measurements": {"summary": "Barriers for holes were compared with 18 photoemission values from three groups, mostly of simple oxides on GaN. A change of insulator within one group's values was 0.63 eV off, against 1.03 eV for predicting no change, but among the metal oxides alone it was hardly better than predicting no change. Barriers for electrons failed the same check (1.6 eV off, no better than no change), and oxynitrides, the interface's own dipole and the other properties are unchecked.", "properties": {"barrier for holes": {"bar": "missed, with an error in a change of 0.63 eV, where 0.5 was allowed and predicting no change gives 1.03", "least_change_taken_as_resolved": "0.65 eV"}}, "failed": {"barrier for electrons": "an error in a change of 1.63 eV, against a bar of 0.50 and 1.60 for predicting no change"}}, "known_limit": "Against 12 measured cases on GaN and SiC, ten of this method's conduction edges were within about 0.8 eV, as often high as low. MgO's was about 3 eV too low, and that of an oxide of Al and Ti 1.5 eV too high. So a change in the barrier for electrons between insulators was no better than predicting none.", "caveats": ["By our own rule, a cell is partly crystallised if its cations' strongest Bragg peak is over half a perfect crystal's. Glassy ones have 0.15 to 0.4 of it, and some lie between.", "The hybrid's gaps of these glasses can miss those of real films by about 2 eV either way. Silica's is 9.9 eV against a measured 8.9 (Afanas'ev and Stesmans, 2000), and MgO's barriers on GaN are 2.3 eV for holes and 0.1 for electrons, against a measured 1.2 and 2.8 (Supardan and colleagues, 2019)."], "quench_ps": 13.8, "partly_crystallised": false, "strongest_bragg_peak_of_the_cations": 0.259, "barriers_ev": {"electrons": 0.903, "holes": 1.548}, "r2scan_gap_at_one_k_point_ev": 2.401, "largest_force_left_ev_angstrom": 0.1, "structure_from_learned_potential": {"lattice_angstrom": [[9.567, 5.524, 0.0], [-9.567, 5.524, 0.0], [0.0, 0.0, 47.975]], "sites_fractional": [["Ga", 0.0074, 0.5016, 0.5867], ["Ga", 0.1804, 0.8425, 0.5858], ["Ga", 0.0034, 0.9968, 0.5859], ["Ga", 0.1715, 0.3342, 0.589], ["Ga", 0.3387, 0.6679, 0.5776], ["Ga", 0.3376, 0.1705, 0.5845], ["Ga", 0.5111, 0.5025, 0.583], ["Ga", 0.673, 0.8375, 0.5853], ["Ga", 0.5084, 0.0044, 0.5842], ["Ga", 0.6655, 0.3269, 0.5854], ["Ga", 0.841, 0.6697, 0.5827], ["Ga", 0.8456, 0.17, 0.5874], ["N", 0.1715, 0.6697, 0.572], ["N", 0.3426, 0.006, 0.5708], ["N", 0.1682, 0.1687, 0.5725], ["N", 0.3376, 0.499, 0.5723], ["N", 0.5053, 0.8347, 0.5708], ["N", 0.5049, 0.3342, 0.5703], ["N", 0.6739, 0.6727, 0.5706], ["N", 0.839, 0.0016, 0.5719], ["N", 0.6781, 0.1676, 0.5715], ["N", 0.8378, 0.4975, 0.5723], ["N", 0.0107, 0.8356, 0.571], ["N", 0.0094, 0.3373, 0.5729], ["Ga", 0.1647, 0.6669, 0.5304], ["Ga", 0.3343, 0.001, 0.5306], ["Ga", 0.1664, 0.1669, 0.5317], ["Ga", 0.3328, 0.4969, 0.5304], ["Ga", 0.5026, 0.8354, 0.5298], ["Ga", 0.5007, 0.3325, 0.5303], ["Ga", 0.6678, 0.6681, 0.5303], ["Ga", 0.8346, 0.0009, 0.5313], ["Ga", 0.6692, 0.1675, 0.5311], ["Ga", 0.8335, 0.4988, 0.5313], ["Ga", 0.0016, 0.8345, 0.5308], ["Ga", 0.0011, 0.3333, 0.5319], ["N", 0.0, 0.5, 0.5174], ["N", 0.1667, 0.8333, 0.5174], ["N", 0.0, 0.0, 0.5174], ["N", 0.1667, 0.3333, 0.5174], ["N", 0.3333, 0.6667, 0.5174], ["N", 0.3333, 0.1667, 0.5174], ["N", 0.5, 0.5, 0.5174], ["N", 0.6667, 0.8333, 0.5174], ["N", 0.5, 0.0, 0.5174], ["N", 0.6667, 0.3333, 0.5174], ["N", 0.8333, 0.6667, 0.5174], ["N", 0.8333, 0.1667, 0.5174], ["Ga", 0.0, 0.5, 0.4766], ["Ga", 0.1667, 0.8333, 0.4766], ["Ga", 0.0, 0.0, 0.4766], ["Ga", 0.1667, 0.3333, 0.4766], ["Ga", 0.3333, 0.6667, 0.4766], ["Ga", 0.3333, 0.1667, 0.4766], ["Ga", 0.5, 0.5, 0.4766], ["Ga", 0.6667, 0.8333, 0.4766], ["Ga", 0.5, 0.0, 0.4766], ["Ga", 0.6667, 0.3333, 0.4766], ["Ga", 0.8333, 0.6667, 0.4766], ["Ga", 0.8333, 0.1667, 0.4766], ["N", 0.1667, 0.6667, 0.4632], ["N", 0.3333, 1.0, 0.4632], ["N", 0.1667, 0.1667, 0.4632], ["N", 0.3333, 0.5, 0.4632], ["N", 0.5, 0.8333, 0.4632], ["N", 0.5, 0.3333, 0.4632], ["N", 0.6667, 0.6667, 0.4632], ["N", 0.8333, 1.0, 0.4632], ["N", 0.6667, 0.1667, 0.4632], ["N", 0.8333, 0.5, 0.4632], ["N", 0.0, 0.8333, 0.4632], ["N", 1.0, 0.3333, 0.4632], ["Ga", 0.1667, 0.6667, 0.4224], ["Ga", 0.3333, 1.0, 0.4224], ["Ga", 0.1667, 0.1667, 0.4224], ["Ga", 0.3333, 0.5, 0.4224], ["Ga", 0.5, 0.8333, 0.4224], ["Ga", 0.5, 0.3333, 0.4224], ["Ga", 0.6667, 0.6667, 0.4224], ["Ga", 0.8333, 1.0, 0.4224], ["Ga", 0.6667, 0.1667, 0.4224], ["Ga", 0.8333, 0.5, 0.4224], ["Ga", 0.0, 0.8333, 0.4224], ["Ga", 1.0, 0.3333, 0.4224], ["N", 0.0, 0.5, 0.4091], ["N", 0.1667, 0.8333, 0.4091], ["N", 0.0, 0.0, 0.4091], ["N", 0.1667, 0.3333, 0.4091], ["N", 0.3333, 0.6667, 0.4091], ["N", 0.3333, 0.1667, 0.4091], ["N", 0.5, 0.5, 0.4091], ["N", 0.6667, 0.8333, 0.4091], ["N", 0.5, 0.0, 0.4091], ["N", 0.6667, 0.3333, 0.4091], ["N", 0.8333, 0.6667, 0.4091], ["N", 0.8333, 0.1667, 0.4091], ["Ga", 0.0, 0.5, 0.3683], ["Ga", 0.1667, 0.8333, 0.3683], ["Ga", 0.0, 0.0, 0.3683], ["Ga", 0.1667, 0.3333, 0.3683], ["Ga", 0.3333, 0.6667, 0.3683], ["Ga", 0.3333, 0.1667, 0.3683], ["Ga", 0.5, 0.5, 0.3683], ["Ga", 0.6667, 0.8333, 0.3683], ["Ga", 0.5, 0.0, 0.3683], ["Ga", 0.6667, 0.3333, 0.3683], ["Ga", 0.8333, 0.6667, 0.3683], ["Ga", 0.8333, 0.1667, 0.3683], ["N", 0.1667, 0.6667, 0.355], ["N", 0.3333, 1.0, 0.355], ["N", 0.1667, 0.1667, 0.355], ["N", 0.3333, 0.5, 0.355], ["N", 0.5, 0.8333, 0.355], ["N", 0.5, 0.3333, 0.355], ["N", 0.6667, 0.6667, 0.355], ["N", 0.8333, 1.0, 0.355], ["N", 0.6667, 0.1667, 0.355], ["N", 0.8333, 0.5, 0.355], ["N", 0.0, 0.8333, 0.355], ["N", 1.0, 0.3333, 0.355], ["H", 0.3333, 1.0, 0.3337], ["H", 0.1667, 0.1667, 0.3337], ["H", 0.3333, 0.5, 0.3337], ["H", 0.5, 0.8333, 0.3337], ["H", 0.6667, 0.6667, 0.3337], ["H", 0.6667, 0.1667, 0.3337], ["H", 0.8333, 0.5, 0.3337], ["H", 0.0, 0.8333, 0.3337], ["H", 1.0, 0.3333, 0.3337], ["Ga", 0.9915, 0.4996, 0.0006], ["Ga", 0.1666, 0.8322, 0.0011], ["Ga", 0.9988, 0.0007, 0.9996], ["Ga", 0.1615, 0.3398, 0.9968], ["Ga", 0.3251, 0.6651, 0.0029], ["Ga", 0.3306, 0.1726, 0.9997], ["Ga", 0.4929, 0.5023, 0.0019], ["Ga", 0.6652, 0.8344, 0.0014], ["Ga", 0.5018, 0.0013, 0.9983], ["Ga", 0.6632, 0.3331, 0.999], ["Ga", 0.8262, 0.6632, 0.0009], ["Ga", 0.833, 0.1658, 0.9982], ["N", 0.16, 0.6654, 0.0149], ["N", 0.3346, 0.0045, 0.0125], ["N", 0.1623, 0.1711, 0.0121], ["N", 0.3252, 0.4974, 0.0143], ["N", 0.4972, 0.834, 0.0133], ["N", 0.4978, 0.3362, 0.0131], ["N", 0.6624, 0.6679, 0.0143], ["N", 0.8321, 0.0002, 0.0132], ["N", 0.6671, 0.1678, 0.0123], ["N", 0.8251, 0.4979, 0.0142], ["N", 0.997, 0.8329, 0.0128], ["N", 0.9952, 0.3324, 0.0126], ["Ga", 0.1653, 0.6663, 0.0549], ["Ga", 0.3342, 0.001, 0.0535], ["Ga", 0.1662, 0.168, 0.0533], ["Ga", 0.3315, 0.4985, 0.0545], ["Ga", 0.4999, 0.8342, 0.0542], ["Ga", 0.5003, 0.3334, 0.0539], ["Ga", 0.6664, 0.667, 0.0546], ["Ga", 0.8337, 0.0007, 0.054], ["Ga", 0.6673, 0.167, 0.0533], ["Ga", 0.8322, 0.4993, 0.0543], ["Ga", 0.9997, 0.8334, 0.0538], ["Ga", 0.9998, 0.3329, 0.0534], ["N", 0.0, 0.5, 0.0675], ["N", 0.1667, 0.8333, 0.0675], ["N", 0.0, 0.0, 0.0675], ["N", 0.1667, 0.3333, 0.0675], ["N", 0.3333, 0.6667, 0.0675], ["N", 0.3333, 0.1667, 0.0675], ["N", 0.5, 0.5, 0.0675], ["N", 0.6667, 0.8333, 0.0675], ["N", 0.5, 0.0, 0.0675], ["N", 0.6667, 0.3333, 0.0675], ["N", 0.8333, 0.6667, 0.0675], ["N", 0.8333, 0.1667, 0.0675], ["Ga", 0.0, 0.5, 0.1083], ["Ga", 0.1667, 0.8333, 0.1083], ["Ga", 0.0, 0.0, 0.1083], ["Ga", 0.1667, 0.3333, 0.1083], ["Ga", 0.3333, 0.6667, 0.1083], ["Ga", 0.3333, 0.1667, 0.1083], ["Ga", 0.5, 0.5, 0.1083], ["Ga", 0.6667, 0.8333, 0.1083], ["Ga", 0.5, 0.0, 0.1083], ["Ga", 0.6667, 0.3333, 0.1083], ["Ga", 0.8333, 0.6667, 0.1083], ["Ga", 0.8333, 0.1667, 0.1083], ["N", 0.1667, 0.6667, 0.1216], ["N", 0.3333, 1.0, 0.1216], ["N", 0.1667, 0.1667, 0.1216], ["N", 0.3333, 0.5, 0.1216], ["N", 0.5, 0.8333, 0.1216], ["N", 0.5, 0.3333, 0.1216], ["N", 0.6667, 0.6667, 0.1216], ["N", 0.8333, 1.0, 0.1216], ["N", 0.6667, 0.1667, 0.1216], ["N", 0.8333, 0.5, 0.1216], ["N", 0.0, 0.8333, 0.1216], ["N", 1.0, 0.3333, 0.1216], ["Ga", 0.1667, 0.6667, 0.1624], ["Ga", 0.3333, 1.0, 0.1624], ["Ga", 0.1667, 0.1667, 0.1624], ["Ga", 0.3333, 0.5, 0.1624], ["Ga", 0.5, 0.8333, 0.1624], ["Ga", 0.5, 0.3333, 0.1624], ["Ga", 0.6667, 0.6667, 0.1624], ["Ga", 0.8333, 1.0, 0.1624], ["Ga", 0.6667, 0.1667, 0.1624], ["Ga", 0.8333, 0.5, 0.1624], ["Ga", 0.0, 0.8333, 0.1624], ["Ga", 1.0, 0.3333, 0.1624], ["N", 0.0, 0.5, 0.1757], ["N", 0.1667, 0.8333, 0.1757], ["N", 0.0, 0.0, 0.1757], ["N", 0.1667, 0.3333, 0.1757], ["N", 0.3333, 0.6667, 0.1757], ["N", 0.3333, 0.1667, 0.1757], ["N", 0.5, 0.5, 0.1757], ["N", 0.6667, 0.8333, 0.1757], ["N", 0.5, 0.0, 0.1757], ["N", 0.6667, 0.3333, 0.1757], ["N", 0.8333, 0.6667, 0.1757], ["N", 0.8333, 0.1667, 0.1757], ["Ga", 0.0, 0.5, 0.2165], ["Ga", 0.1667, 0.8333, 0.2165], ["Ga", 0.0, 0.0, 0.2165], ["Ga", 0.1667, 0.3333, 0.2165], ["Ga", 0.3333, 0.6667, 0.2165], ["Ga", 0.3333, 0.1667, 0.2165], ["Ga", 0.5, 0.5, 0.2165], ["Ga", 0.6667, 0.8333, 0.2165], ["Ga", 0.5, 0.0, 0.2165], ["Ga", 0.6667, 0.3333, 0.2165], ["Ga", 0.8333, 0.6667, 0.2165], ["Ga", 0.8333, 0.1667, 0.2165], ["N", 0.1667, 0.6667, 0.2299], ["N", 0.3333, 1.0, 0.2299], ["N", 0.1667, 0.1667, 0.2299], ["N", 0.3333, 0.5, 0.2299], ["N", 0.5, 0.8333, 0.2299], ["N", 0.5, 0.3333, 0.2299], ["N", 0.6667, 0.6667, 0.2299], ["N", 0.8333, 1.0, 0.2299], ["N", 0.6667, 0.1667, 0.2299], ["N", 0.8333, 0.5, 0.2299], ["N", 0.0, 0.8333, 0.2299], ["N", 1.0, 0.3333, 0.2299], ["H", 0.3333, 1.0, 0.2511], ["H", 0.1667, 0.1667, 0.2511], ["H", 0.3333, 0.5, 0.2511], ["H", 0.5, 0.8333, 0.2511], ["H", 0.6667, 0.6667, 0.2511], ["H", 0.6667, 0.1667, 0.2511], ["H", 0.8333, 0.5, 0.2511], ["H", 0.0, 0.8333, 0.2511], ["H", 1.0, 0.3333, 0.2511], ["O", 0.8752, 0.1642, 0.6256], ["Y", 0.3368, 0.0189, 0.9411], ["O", 0.8441, 0.6711, 0.6208], ["Y", 0.8293, 0.6385, 0.7153], ["O", 0.8679, 0.3798, 0.6774], ["Y", 0.6668, 0.6781, 0.6465], ["O", 0.1013, 0.6863, 0.6762], ["O", 0.5297, 0.511, 0.6206], ["O", 0.6908, 0.0003, 0.9087], ["O", 0.0478, 0.5345, 0.7981], ["O", 0.611, 0.573, 0.7337], ["O", 0.7541, 0.4286, 0.7313], ["Y", 0.6522, 0.2422, 0.6979], ["O", 0.8467, 0.826, 0.9117], ["O", 0.3429, 0.1831, 0.6223], ["O", 0.0149, 0.6326, 0.9121], ["Y", 0.4456, 0.2669, 0.8764], ["Y", 0.3916, 0.0527, 0.6477], ["O", 0.1544, 0.9859, 0.9153], ["O", 0.5917, 0.458, 0.7877], ["O", 0.6985, 0.4654, 0.8958], ["Zr", 0.3397, 0.012, 0.8262], ["O", 0.9919, 0.997, 0.9603], ["O", 0.5282, 0.7521, 0.8639], ["O", 0.8618, 0.0381, 0.6837], ["Zr", 0.8896, 0.4966, 0.8839], ["O", 0.1539, 0.3576, 0.9578], ["O", 0.2335, 0.946, 0.7307], ["Y", 0.1743, 0.2047, 0.933], ["O", 0.8204, 0.6514, 0.672], ["O", 0.9174, 0.2414, 0.8386], ["O", 0.2588, 0.4566, 0.8327], ["O", 0.0171, 0.5117, 0.6253], ["Zr", 0.8811, 0.0392, 0.726], ["Zr", 0.5641, 0.3762, 0.7511], ["Y", 0.0887, 0.484, 0.6678], ["O", 0.3239, 0.184, 0.961], ["O", 0.4854, 0.11, 0.9042], ["O", 0.6623, 0.8361, 0.9613], ["Zr", 0.8305, 0.9777, 0.9358], ["O", 0.7075, 0.9349, 0.7534], ["Y", 0.6904, 0.0217, 0.6482], ["Zr", 0.8378, 0.1157, 0.8739], ["O", 0.4975, 0.2228, 0.8343], ["O", 0.3719, 0.3257, 0.7389], ["O", 0.9782, 0.5082, 0.9635], ["O", 0.5477, 0.7003, 0.8011], ["Y", 0.9936, 0.7836, 0.9385], ["O", 0.3586, 0.7005, 0.9112], ["Y", 0.6432, 0.0951, 0.7613], ["Y", 0.0364, 0.8208, 0.6488], ["Y", 0.0452, 0.1381, 0.6526], ["O", 0.805, 0.6555, 0.9627], ["O", 0.8776, 0.7464, 0.7876], ["Zr", 0.4842, 0.6877, 0.943], ["O", 0.6497, 0.0572, 0.8546], ["O", 0.8389, 0.9463, 0.8594], ["O", 0.8362, 0.299, 0.8963], ["Y", 0.3729, 0.4883, 0.7116], ["O", 0.169, 0.8987, 0.8021], ["O", 0.212, 0.8652, 0.6235], ["O", 0.872, 0.4671, 0.8413], ["O", 0.5273, 0.0287, 0.8015], ["Y", 0.0629, 0.8939, 0.7594], ["O", 0.4921, 0.5615, 0.6749], ["O", 0.8269, 0.1389, 0.9594], ["O", 0.2213, 0.5612, 0.7102], ["O", 0.1863, 0.3397, 0.6279], ["O", 0.5325, 0.1787, 0.7383], ["Y", 0.7032, 0.2476, 0.8262], ["O", 0.3141, 0.6553, 0.9647], ["Y", 0.3842, 0.358, 0.6499], ["O", 0.8671, 0.8351, 0.733], ["O", 0.5209, 0.0026, 0.6217], ["Y", 0.2649, 0.1386, 0.7104], ["Y", 0.6974, 0.7347, 0.7673], ["O", 0.6529, 0.3088, 0.6234], ["Y", 0.9767, 0.6873, 0.8179], ["O", 0.1086, 0.5068, 0.8729], ["Y", 0.1325, 0.5417, 0.9365], ["Y", 0.7037, 0.704, 0.8756], ["Y", 0.2018, 0.7488, 0.7149], ["Y", 0.6376, 0.4973, 0.9388], ["O", 0.2475, 0.0662, 0.8564], ["O", 0.0714, 0.0897, 0.739], ["O", 0.3633, 0.8689, 0.8462], ["Y", 0.5485, 0.8665, 0.8257], ["O", 0.4658, 0.2457, 0.6799], ["O", 0.017, 0.6646, 0.7403], ["O", 0.2209, 0.3042, 0.6849], ["O", 0.5545, 0.0423, 0.6786], ["O", 0.978, 0.1151, 0.9049], ["Zr", 0.0681, 0.4393, 0.8336], ["Y", 0.0358, 0.9551, 0.8768], ["Y", 0.3508, 0.5354, 0.8784], ["O", 0.4865, 0.5265, 0.9636], ["O", 0.8491, 0.2095, 0.7355], ["Y", 0.9284, 0.4308, 0.7563], ["O", 0.5176, 0.493, 0.8571], ["O", 0.9963, 0.9731, 0.6239], ["Y", 0.8195, 0.4782, 0.6422], ["O", 0.6501, 0.3285, 0.9601], ["O", 0.7616, 0.2924, 0.7833], ["O", 0.1773, 0.8347, 0.9628], ["O", 0.5512, 0.6144, 0.9115], ["O", 0.162, 0.017, 0.6717], ["Y", 0.6905, 0.1895, 0.9338], ["O", 0.3102, 0.3308, 0.8984], ["Y", 0.4809, 0.9084, 0.8871], ["O", 0.6617, 0.8413, 0.6239], ["O", 0.5137, 0.0119, 0.9597], ["O", 0.9231, 0.732, 0.8599], ["Y", 0.4568, 0.4871, 0.8155]]}, "structure_after_r2scan": {"lattice_angstrom": [[9.567, 5.524, 0.0], [-9.567, 5.524, 0.0], [0.0, 0.0, 47.975]], "sites_fractional": [["Ga", 0.0051, 0.4997, 0.5864], ["Ga", 0.1779, 0.8411, 0.5858], ["Ga", 0.0009, 0.9954, 0.5856], ["Ga", 0.169, 0.3327, 0.5885], ["Ga", 0.3369, 0.6671, 0.5779], ["Ga", 0.3355, 0.1696, 0.5845], ["Ga", 0.5083, 0.5013, 0.5832], ["Ga", 0.6707, 0.8361, 0.5853], ["Ga", 0.5056, 0.0029, 0.5841], ["Ga", 0.6636, 0.3261, 0.5857], ["Ga", 0.8388, 0.6684, 0.583], ["Ga", 0.8433, 0.1687, 0.5871], ["N", 0.1696, 0.6687, 0.572], ["N", 0.3405, 0.0051, 0.5709], ["N", 0.1661, 0.1673, 0.5724], ["N", 0.3354, 0.498, 0.5722], ["N", 0.5037, 0.8339, 0.5709], ["N", 0.5032, 0.3335, 0.5705], ["N", 0.672, 0.6714, 0.5708], ["N", 0.8366, 0.0002, 0.5718], ["N", 0.6758, 0.1668, 0.5717], ["N", 0.836, 0.4967, 0.5723], ["N", 0.0083, 0.834, 0.5711], ["N", 0.0071, 0.3356, 0.5726], ["Ga", 0.1646, 0.667, 0.5305], ["Ga", 0.3341, 0.001, 0.5307], ["Ga", 0.1662, 0.1667, 0.5316], ["Ga", 0.3326, 0.497, 0.5305], ["Ga", 0.5025, 0.8354, 0.5299], ["Ga", 0.5007, 0.3325, 0.5305], ["Ga", 0.6677, 0.668, 0.5305], ["Ga", 0.8342, 0.0008, 0.5313], ["Ga", 0.6689, 0.1674, 0.5313], ["Ga", 0.8331, 0.4987, 0.5314], ["Ga", 0.0014, 0.8342, 0.5308], ["Ga", 0.0008, 0.3331, 0.5318], ["N", 0.0, 0.5, 0.5174], ["N", 0.1667, 0.8333, 0.5174], ["N", 0.0, 0.0, 0.5174], ["N", 0.1667, 0.3333, 0.5174], ["N", 0.3333, 0.6667, 0.5174], ["N", 0.3333, 0.1667, 0.5174], ["N", 0.5, 0.5, 0.5174], ["N", 0.6667, 0.8333, 0.5174], ["N", 0.5, 0.0, 0.5174], ["N", 0.6667, 0.3333, 0.5174], ["N", 0.8333, 0.6667, 0.5174], ["N", 0.8333, 0.1667, 0.5174], ["Ga", 0.0, 0.5, 0.4766], ["Ga", 0.1667, 0.8333, 0.4766], ["Ga", 0.0, 0.0, 0.4766], ["Ga", 0.1667, 0.3333, 0.4766], ["Ga", 0.3333, 0.6667, 0.4766], ["Ga", 0.3333, 0.1667, 0.4766], ["Ga", 0.5, 0.5, 0.4766], ["Ga", 0.6667, 0.8333, 0.4766], ["Ga", 0.5, 0.0, 0.4766], ["Ga", 0.6667, 0.3333, 0.4766], ["Ga", 0.8333, 0.6667, 0.4766], ["Ga", 0.8333, 0.1667, 0.4766], ["N", 0.1667, 0.6667, 0.4632], ["N", 0.3333, 1.0, 0.4632], ["N", 0.1667, 0.1667, 0.4632], ["N", 0.3333, 0.5, 0.4632], ["N", 0.5, 0.8333, 0.4632], ["N", 0.5, 0.3333, 0.4632], ["N", 0.6667, 0.6667, 0.4632], ["N", 0.8333, 1.0, 0.4632], ["N", 0.6667, 0.1667, 0.4632], ["N", 0.8333, 0.5, 0.4632], ["N", 0.0, 0.8333, 0.4632], ["N", 1.0, 0.3333, 0.4632], ["Ga", 0.1667, 0.6667, 0.4224], ["Ga", 0.3333, 1.0, 0.4224], ["Ga", 0.1667, 0.1667, 0.4224], ["Ga", 0.3333, 0.5, 0.4224], ["Ga", 0.5, 0.8333, 0.4224], ["Ga", 0.5, 0.3333, 0.4224], ["Ga", 0.6667, 0.6667, 0.4224], ["Ga", 0.8333, 1.0, 0.4224], ["Ga", 0.6667, 0.1667, 0.4224], ["Ga", 0.8333, 0.5, 0.4224], ["Ga", 0.0, 0.8333, 0.4224], ["Ga", 1.0, 0.3333, 0.4224], ["N", 0.0, 0.5, 0.4091], ["N", 0.1667, 0.8333, 0.4091], ["N", 0.0, 0.0, 0.4091], ["N", 0.1667, 0.3333, 0.4091], ["N", 0.3333, 0.6667, 0.4091], ["N", 0.3333, 0.1667, 0.4091], ["N", 0.5, 0.5, 0.4091], ["N", 0.6667, 0.8333, 0.4091], ["N", 0.5, 0.0, 0.4091], ["N", 0.6667, 0.3333, 0.4091], ["N", 0.8333, 0.6667, 0.4091], ["N", 0.8333, 0.1667, 0.4091], ["Ga", 0.0, 0.5, 0.3683], ["Ga", 0.1667, 0.8333, 0.3683], ["Ga", 0.0, 0.0, 0.3683], ["Ga", 0.1667, 0.3333, 0.3683], ["Ga", 0.3333, 0.6667, 0.3683], ["Ga", 0.3333, 0.1667, 0.3683], ["Ga", 0.5, 0.5, 0.3683], ["Ga", 0.6667, 0.8333, 0.3683], ["Ga", 0.5, 0.0, 0.3683], ["Ga", 0.6667, 0.3333, 0.3683], ["Ga", 0.8333, 0.6667, 0.3683], ["Ga", 0.8333, 0.1667, 0.3683], ["N", 0.1667, 0.6667, 0.355], ["N", 0.3333, 1.0, 0.355], ["N", 0.1667, 0.1667, 0.355], ["N", 0.3333, 0.5, 0.355], ["N", 0.5, 0.8333, 0.355], ["N", 0.5, 0.3333, 0.355], ["N", 0.6667, 0.6667, 0.355], ["N", 0.8333, 1.0, 0.355], ["N", 0.6667, 0.1667, 0.355], ["N", 0.8333, 0.5, 0.355], ["N", 0.0, 0.8333, 0.355], ["N", 1.0, 0.3333, 0.355], ["H", 0.3333, 1.0, 0.3337], ["H", 0.1667, 0.1667, 0.3337], ["H", 0.3333, 0.5, 0.3337], ["H", 0.5, 0.8333, 0.3337], ["H", 0.6667, 0.6667, 0.3337], ["H", 0.6667, 0.1667, 0.3337], ["H", 0.8333, 0.5, 0.3337], ["H", 0.0, 0.8333, 0.3337], ["H", 1.0, 0.3333, 0.3337], ["Ga", 0.9911, 0.4983, 0.0012], ["Ga", 0.1655, 0.8302, 0.0009], ["Ga", 0.9973, 0.9992, 0.9995], ["Ga", 0.1609, 0.3386, 0.9968], ["Ga", 0.3254, 0.6644, 0.0029], ["Ga", 0.3295, 0.1712, 0.9995], ["Ga", 0.4929, 0.501, 0.0018], ["Ga", 0.6637, 0.8328, 0.0011], ["Ga", 0.5011, 0.0009, 0.9985], ["Ga", 0.6631, 0.3323, 0.9988], ["Ga", 0.8254, 0.662, 0.0012], ["Ga", 0.8318, 0.1645, 0.9979], ["N", 0.1603, 0.6644, 0.015], ["N", 0.3331, 0.0031, 0.0124], ["N", 0.1615, 0.1699, 0.012], ["N", 0.3254, 0.4966, 0.0142], ["N", 0.4969, 0.8336, 0.0133], ["N", 0.4973, 0.3347, 0.0129], ["N", 0.6616, 0.6671, 0.0143], ["N", 0.8309, 0.9989, 0.013], ["N", 0.6669, 0.1672, 0.0123], ["N", 0.8245, 0.4969, 0.0144], ["N", 0.9968, 0.832, 0.0127], ["N", 0.9945, 0.3305, 0.0127], ["Ga", 0.1654, 0.6663, 0.0549], ["Ga", 0.334, 0.0009, 0.0535], ["Ga", 0.166, 0.1679, 0.0532], ["Ga", 0.3314, 0.4984, 0.0544], ["Ga", 0.4999, 0.8341, 0.0541], ["Ga", 0.5002, 0.3333, 0.0538], ["Ga", 0.6662, 0.6668, 0.0546], ["Ga", 0.8334, 0.0006, 0.0538], ["Ga", 0.6673, 0.1671, 0.0533], ["Ga", 0.8319, 0.4991, 0.0544], ["Ga", 0.9996, 0.8334, 0.0538], ["Ga", 0.9996, 0.3324, 0.0534], ["N", 0.0, 0.5, 0.0675], ["N", 0.1667, 0.8333, 0.0675], ["N", 0.0, 0.0, 0.0675], ["N", 0.1667, 0.3333, 0.0675], ["N", 0.3333, 0.6667, 0.0675], ["N", 0.3333, 0.1667, 0.0675], ["N", 0.5, 0.5, 0.0675], ["N", 0.6667, 0.8333, 0.0675], ["N", 0.5, 0.0, 0.0675], ["N", 0.6667, 0.3333, 0.0675], ["N", 0.8333, 0.6667, 0.0675], ["N", 0.8333, 0.1667, 0.0675], ["Ga", 0.0, 0.5, 0.1083], ["Ga", 0.1667, 0.8333, 0.1083], ["Ga", 0.0, 0.0, 0.1083], ["Ga", 0.1667, 0.3333, 0.1083], ["Ga", 0.3333, 0.6667, 0.1083], ["Ga", 0.3333, 0.1667, 0.1083], ["Ga", 0.5, 0.5, 0.1083], ["Ga", 0.6667, 0.8333, 0.1083], ["Ga", 0.5, 0.0, 0.1083], ["Ga", 0.6667, 0.3333, 0.1083], ["Ga", 0.8333, 0.6667, 0.1083], ["Ga", 0.8333, 0.1667, 0.1083], ["N", 0.1667, 0.6667, 0.1216], ["N", 0.3333, 1.0, 0.1216], ["N", 0.1667, 0.1667, 0.1216], ["N", 0.3333, 0.5, 0.1216], ["N", 0.5, 0.8333, 0.1216], ["N", 0.5, 0.3333, 0.1216], ["N", 0.6667, 0.6667, 0.1216], ["N", 0.8333, 1.0, 0.1216], ["N", 0.6667, 0.1667, 0.1216], ["N", 0.8333, 0.5, 0.1216], ["N", 0.0, 0.8333, 0.1216], ["N", 1.0, 0.3333, 0.1216], ["Ga", 0.1667, 0.6667, 0.1624], ["Ga", 0.3333, 1.0, 0.1624], ["Ga", 0.1667, 0.1667, 0.1624], ["Ga", 0.3333, 0.5, 0.1624], ["Ga", 0.5, 0.8333, 0.1624], ["Ga", 0.5, 0.3333, 0.1624], ["Ga", 0.6667, 0.6667, 0.1624], ["Ga", 0.8333, 1.0, 0.1624], ["Ga", 0.6667, 0.1667, 0.1624], ["Ga", 0.8333, 0.5, 0.1624], ["Ga", 0.0, 0.8333, 0.1624], ["Ga", 1.0, 0.3333, 0.1624], ["N", 0.0, 0.5, 0.1757], ["N", 0.1667, 0.8333, 0.1757], ["N", 0.0, 0.0, 0.1757], ["N", 0.1667, 0.3333, 0.1757], ["N", 0.3333, 0.6667, 0.1757], ["N", 0.3333, 0.1667, 0.1757], ["N", 0.5, 0.5, 0.1757], ["N", 0.6667, 0.8333, 0.1757], ["N", 0.5, 0.0, 0.1757], ["N", 0.6667, 0.3333, 0.1757], ["N", 0.8333, 0.6667, 0.1757], ["N", 0.8333, 0.1667, 0.1757], ["Ga", 0.0, 0.5, 0.2165], ["Ga", 0.1667, 0.8333, 0.2165], ["Ga", 0.0, 0.0, 0.2165], ["Ga", 0.1667, 0.3333, 0.2165], ["Ga", 0.3333, 0.6667, 0.2165], ["Ga", 0.3333, 0.1667, 0.2165], ["Ga", 0.5, 0.5, 0.2165], ["Ga", 0.6667, 0.8333, 0.2165], ["Ga", 0.5, 0.0, 0.2165], ["Ga", 0.6667, 0.3333, 0.2165], ["Ga", 0.8333, 0.6667, 0.2165], ["Ga", 0.8333, 0.1667, 0.2165], ["N", 0.1667, 0.6667, 0.2299], ["N", 0.3333, 1.0, 0.2299], ["N", 0.1667, 0.1667, 0.2299], ["N", 0.3333, 0.5, 0.2299], ["N", 0.5, 0.8333, 0.2299], ["N", 0.5, 0.3333, 0.2299], ["N", 0.6667, 0.6667, 0.2299], ["N", 0.8333, 1.0, 0.2299], ["N", 0.6667, 0.1667, 0.2299], ["N", 0.8333, 0.5, 0.2299], ["N", 0.0, 0.8333, 0.2299], ["N", 1.0, 0.3333, 0.2299], ["H", 0.3333, 1.0, 0.2511], ["H", 0.1667, 0.1667, 0.2511], ["H", 0.3333, 0.5, 0.2511], ["H", 0.5, 0.8333, 0.2511], ["H", 0.6667, 0.6667, 0.2511], ["H", 0.6667, 0.1667, 0.2511], ["H", 0.8333, 0.5, 0.2511], ["H", 0.0, 0.8333, 0.2511], ["H", 1.0, 0.3333, 0.2511], ["O", 0.8707, 0.1617, 0.6253], ["Y", 0.3311, 0.0115, 0.9411], ["O", 0.8397, 0.6683, 0.6211], ["Y", 0.806, 0.6303, 0.7161], ["O", 0.863, 0.3709, 0.6771], ["Y", 0.6618, 0.6753, 0.6467], ["O", 0.0923, 0.6773, 0.6742], ["O", 0.5204, 0.5106, 0.6209], ["O", 0.6824, 0.9899, 0.9086], ["O", 0.0354, 0.5253, 0.7974], ["O", 0.594, 0.567, 0.7372], ["O", 0.7366, 0.4207, 0.732], ["Y", 0.6481, 0.2376, 0.6984], ["O", 0.8387, 0.8154, 0.912], ["O", 0.3384, 0.1819, 0.6223], ["O", 0.9979, 0.6181, 0.9126], ["Y", 0.448, 0.2658, 0.8775], ["Y", 0.3857, 0.051, 0.648], ["O", 0.1484, 0.9783, 0.9154], ["O", 0.5506, 0.3995, 0.7904], ["O", 0.6819, 0.4376, 0.8957], ["Zr", 0.3255, 0.0037, 0.8266], ["O", 0.9861, 0.9914, 0.9603], ["O", 0.5168, 0.7429, 0.8632], ["O", 0.8525, 0.0299, 0.6827], ["Zr", 0.8812, 0.4836, 0.8831], ["O", 0.1518, 0.3537, 0.9578], ["O", 0.2153, 0.936, 0.73], ["Y", 0.1682, 0.1979, 0.9328], ["O", 0.8131, 0.6462, 0.6727], ["O", 0.9093, 0.23, 0.8384], ["O", 0.2475, 0.4483, 0.833], ["O", 0.0123, 0.505, 0.625], ["Zr", 0.8682, 0.0353, 0.7248], ["Zr", 0.5421, 0.3625, 0.7513], ["Y", 0.0846, 0.4743, 0.6669], ["O", 0.3172, 0.176, 0.9609], ["O", 0.479, 0.099, 0.9046], ["O", 0.657, 0.8294, 0.9612], ["Zr", 0.8246, 0.9716, 0.9356], ["O", 0.6965, 0.9349, 0.7532], ["Y", 0.6846, 0.0203, 0.6478], ["Zr", 0.8288, 0.1046, 0.8735], ["O", 0.4901, 0.2043, 0.8374], ["O", 0.3535, 0.3179, 0.7381], ["O", 0.9767, 0.503, 0.9642], ["O", 0.534, 0.6879, 0.8005], ["Y", 0.9888, 0.7777, 0.9384], ["O", 0.3508, 0.69, 0.9109], ["Y", 0.6251, 0.0869, 0.761], ["Y", 0.0307, 0.8182, 0.6487], ["Y", 0.0385, 0.1347, 0.6517], ["O", 0.8036, 0.6517, 0.9631], ["O", 0.8612, 0.7355, 0.7873], ["Zr", 0.4809, 0.6797, 0.9426], ["O", 0.6402, 0.0407, 0.8537], ["O", 0.8314, 0.9344, 0.8597], ["O", 0.8287, 0.2856, 0.8953], ["Y", 0.3605, 0.4831, 0.7115], ["O", 0.1534, 0.8885, 0.8017], ["O", 0.2062, 0.8637, 0.6235], ["O", 0.8586, 0.4542, 0.8405], ["O", 0.5107, 0.0173, 0.8011], ["Y", 0.0487, 0.8871, 0.7592], ["O", 0.4917, 0.557, 0.6762], ["O", 0.8213, 0.1335, 0.959], ["O", 0.2109, 0.5572, 0.7095], ["O", 0.1803, 0.3373, 0.6276], ["O", 0.5141, 0.1705, 0.7377], ["Y", 0.6918, 0.2339, 0.826], ["O", 0.3144, 0.6527, 0.9647], ["Y", 0.3782, 0.3555, 0.65], ["O", 0.8521, 0.8316, 0.7325], ["O", 0.5148, 0.0012, 0.6217], ["Y", 0.2549, 0.1316, 0.71], ["Y", 0.6879, 0.741, 0.7672], ["O", 0.6516, 0.3113, 0.6237], ["Y", 0.9646, 0.678, 0.8174], ["O", 0.092, 0.5012, 0.8716], ["Y", 0.1297, 0.5401, 0.937], ["Y", 0.6963, 0.7007, 0.8748], ["Y", 0.1817, 0.7381, 0.7137], ["Y", 0.6401, 0.4951, 0.9382], ["O", 0.2324, 0.0569, 0.856], ["O", 0.0568, 0.0851, 0.7382], ["O", 0.3481, 0.8593, 0.8466], ["Y", 0.5258, 0.8516, 0.8249], ["O", 0.4561, 0.2413, 0.6803], ["O", 0.9973, 0.6555, 0.7393], ["O", 0.2097, 0.3045, 0.6839], ["O", 0.5487, 0.0399, 0.6784], ["O", 0.9706, 0.1055, 0.9047], ["Zr", 0.0555, 0.4295, 0.8328], ["Y", 0.0275, 0.9442, 0.8769], ["Y", 0.3445, 0.5264, 0.8783], ["O", 0.4878, 0.5222, 0.9634], ["O", 0.8243, 0.2019, 0.7325], ["Y", 0.9122, 0.4216, 0.7554], ["O", 0.5094, 0.4861, 0.8567], ["O", 0.9916, 0.9698, 0.6234], ["Y", 0.8196, 0.4776, 0.6429], ["O", 0.6489, 0.3259, 0.96], ["O", 0.7559, 0.2774, 0.7833], ["O", 0.1729, 0.8257, 0.9626], ["O", 0.547, 0.607, 0.9108], ["O", 0.157, 0.0159, 0.6711], ["Y", 0.6824, 0.1829, 0.9332], ["O", 0.3042, 0.3245, 0.8986], ["Y", 0.4722, 0.8991, 0.8866], ["O", 0.6578, 0.8392, 0.6239], ["O", 0.5101, 0.011, 0.9601], ["O", 0.9109, 0.7184, 0.8597], ["Y", 0.4427, 0.4758, 0.8154]]}, "definitions": "The barrier for holes is the channel's valence edge less the insulator's, and that for electrons is the insulator's conduction edge less the channel's. By our own rule, the glass's valence edge passes over one filled level for every 20 anions, which in oxides usually puts it 0.2 to 0.7 eV under the highest, and with nitrogen can put it further. Its conduction edge passes over up to as many empty levels that are spread over fewer than ten atoms.", "run_times": ["r²SCAN and HSE06 on the channel's crystal (4 atoms): 11 s on 16 vCPUs (Intel Xeon).", "melt, quench and vibrations of the glass with PET-MAD, 6 runs (104 atoms): 812 to 2,100 s each on 4 vCPUs (AMD EPYC, Intel Xeon).", "r²SCAN relaxation of the glass in the DFT code, 6 runs (104 atoms): 89 to 534 s each on 16 vCPUs (AMD EPYC).", "levels of the glass in the DFT code, once with HSE06 and twice with dielectric-dependent PBE0, 6 runs (104 atoms): 220 to 393 s each on 16 vCPUs (AMD EPYC).", "melt and quench of the insulator on the channel with PET-MAD, 10 runs (281 atoms): 945 to 1,858 s each on 16 vCPUs (AMD EPYC, Intel Xeon).", "r²SCAN relaxation of the stack in the DFT code, 10 runs (371 atoms): 319 to 731 s each on 16 vCPUs (AMD EPYC, Intel Xeon)."]}